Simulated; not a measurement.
{"formula": "Ba3Sr7Ca2", "space_group": "P2/m", "property": "electric field gradients and quadrupole couplings", "method": {"name": "r²SCAN", "program": "dft", "known_error": "In our tests on 74 crystals, none a known magnet or with a U, 83 quadrupole couplings lay typically 10% from the measured ones, but small ones can be far off, and in four salts with nearly degenerate d orbitals Fe's Mössbauer splittings were mostly 1.6 to 3 times too large."}, "notes": ["The gradients are those of the magnetic state, whose order, uneven filling of the orbitals or slight distortion can give a site a gradient or an asymmetry that the structure's symmetry forbids."], "caution": "Some of these results are doubtful; see the notes after them.", "structure": {"cell": {"a": 7.122, "b": 4.297, "c": 22.665, "beta": 93.15}, "sites": [["Ba", "1a", 0, 0, 0], ["Ba", "2n", 0.2787, 0.5, 0.64], ["Sr", "1e", 0.5, 0.5, 0], ["Sr", "2m", 0.2438, 0, 0.4613], ["Sr", "2m", 0.3176, 0, 0.8222], ["Sr", "2n", 0.1767, 0.5, 0.149], ["Ca", "2m", 0.2033, 0, 0.2935]], "relaxed_in": "r²SCAN", "starting_structure": "a calculated one from the Alexandria database"}, "values": {"sites": null}, "ground_state": {"method": "r²SCAN", "program": "dft", "energy_above_hull_meV_per_atom": 63, "magnetic_order": "ferromagnetic"}, "notes_on_the_results": {"notes": ["The gradients are for atoms at rest. Vzz is the tensor's principal value of largest size, in 10²¹ V/m², and η its asymmetry. C_Q is the size of eQVzz/h, for ¹³⁷Ba, which has spin 3/2 and Q = +236 mb (Stone, IAEA, INDC(NDS)-0833, 2021). A site's number counts its element's sites in the structure's order. None is given as a value, since a gradient at Ba didn't settle.", "The gradient at Ba1 didn't settle, since its Vzz of about −3.47 changes by 1.54 on a coarser mesh of k-points.", "The gradient at Ba2 didn't settle, since its Vzz of about +2.62 changes by 1.50 on a coarser mesh of k-points.", "Vzz at other sites: Sr1 −2.37, Sr2 +1.45, Sr3 +1.84 (with η = 0.80, so of unsure sign), Sr4 −1.57, Ca −0.38 (with η = 0.81, so of unsure sign). Vzz at Sr and Ca is unsure, since it changes much with the k-points.", "At another element's site that isn't called unsure, a coarser mesh of k-points may change the gradient by up to a quarter, or by 0.04 × 10²¹ V/m² where it is small.", "The remaining notes are on the crystal's structure and ground state.", "The crystal's relaxation moved far from the starting structure.", "DFT often gives a metal weak moments that the real one lacks, so this one's may not be real."]}, "run_times": {"this_property": ["r²SCAN single point with electric field gradients, 2 runs (12 atoms, spin-polarised): 28 min (140 k-points) and 74 min (280 k-points) on 16 vCPUs (Intel Xeon)."]}}